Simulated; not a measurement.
{"step": "SiH2CH3* → CH3* + SiH2*", "face": "NiSi₂(111)", "about": "Part of a network of reactions for the thermal atomic layer deposition of NiSi2 on itself. The slab was cut from the crystal at rev-vdW-DF2's lattice (a = 5.437 Å), and is 10.9 Å thick, with its lowest 50% of atoms held and Si outermost. In rev-vdW-DF2 it had the lowest surface energy of 18 endings of 9 low-index faces that aren't polar, each in its smallest cell, at chemical potentials midway between those of the film's equilibria with its two neighbouring solids. In rev-vdW-DF2's tests of this slab with Cl, CO and an adatom, a finer k-mesh than the energies' moved an energy of adsorption by up to 0.02 eV (2.5%), a wider cell (where the site was the same) by 0.009 eV (1.1%), and more held layers by 0.01 eV (1.2%), where the percentages are of those energies' mean size.", "method": "Plane-wave PAW DFT in our DFT code. rev-vdW-DF2 made the structures and vibrations, from starts that learned potentials proposed, and r²SCAN+rVV10, optB88-vdW and RPBE are single points on those structures. optB88-vdW is close kin to rev-vdW-DF2, so their agreement shows little, and RPBE has no dispersion, so it binds large fragments too weakly. A star marks what is adsorbed. Each fragment is alone in its cell on a clean face, where a film that grows is crowded and rough. Energies are electronic, with no zero-point energy unless they say so. The slab is Ni36Si72, with its lowest 54 atoms held, in a cell of 1.15 nm² by 27.5 Å, with a dipole correction. Its k-mesh is 2×2 shifted for structures and 3×3 shifted for energies, which are extrapolated from a Gaussian smearing of 0.2 eV. Each energy had a search for lower electronic states. rev-vdW-DF2's also tested for a magnet, and the other methods have spin only where it found one. Wavenumbers are with the slab held still, so by the reduced mass the stretch of a bond to one of its atoms is too low, by up to about half where that atom is much the lighter. Reactants and products are each at their lowest found, and apart, from runs that aren't among those timed here. Atoms count as bonded within 1.22 times the sum of their covalent radii plus 0.1 Å, and hollows of different stacking aren't told apart.", "search": "The learned potential PET-MAD began 18 scans and 40 guesses with the bonds half made, and refined the lowest, which it also tried at 24 other places. Another learned potential climbed from 32 copies of the lowest tops. DFT tried 1 of the lowest paths, and a lower one may exist. Moves between sites and conformers are taken to be faster than the step. One calculator jumped between all these structures, which is the likely cause of any warning on its trajectory's energy.", "known_errors": ["Against 15 barriers of small molecules on Ru, Rh, Ir and NiAl, derived from measurements (three are those of functionals that match molecular beams, one of them RPBE), the mean absolute error was 0.41 eV (46% of the mean size) in rev-vdW-DF2, 0.50 (55%) in r²SCAN+rVV10, 0.35 (39%) in optB88-vdW and 0.16 (18%) in RPBE. On average rev-vdW-DF2 put the 7 from the gas 0.56 eV (77%) too low, the 5 splittings on the surface 0.29 eV (31%) too low and the 3 recombinations 0.28 eV (22%) too high. In rev-vdW-DF2, 29 differences between them of over 0.2 eV (0.87 on average) were 58% off, and 86% had the right sign. So rev-vdW-DF2 missed our pass mark (0.2 eV and 25%, with differences under 50% off and 85% right in sign). RPBE met it. Trends between faces are barely tested. No measured case had a halogen, a precursor or a large ligand, or was on Mo or a silicide.", "A random 162 steps were searched again on PET-MAD alone, about three times as hard and from another seed. In rev-vdW-DF2 its top was over 0.1 eV lower (about 14% of a typical barrier) in 24, and that much higher in 11. Only 10 of the lower ones were converged saddles that lead to the products, and those were at most 0.5 eV lower.", "As a test of the program alone, VASP made r²SCAN+rVV10 single points on the same structures for 1099 steps of smaller fragments without spin. Its barriers differed from our DFT code's by a mean 0.004 eV (0.6% of their mean size), and by at most 0.03."], "outcome": "The top is a saddle that was converged on DFT's forces, with a negative curvature along its mode. DFT relaxations from its two sides gave the structures before and after it. Those could stop at 0.05 eV/Å, so either may be a shelf and no true minimum.", "top_above_the_reactants_eV": {"rev-vdW-DF2": 1.31, "r²SCAN+rVV10": 1.38, "optB88-vdW": 1.42, "RPBE": 1.47, "range": "0.16 eV, 11% of their mean size (0.11 eV without RPBE)"}, "reaction_energy_eV": {"rev-vdW-DF2": -0.07, "r²SCAN+rVV10": -0.16, "optB88-vdW": 0.01, "RPBE": 0.05, "range": "0.21 eV, of values near zero (0.17 eV without RPBE)", "signs": "differ, but only by RPBE's"}, "rates": {"about": "By transition-state theory, at kT/h over the highest in free energy of the top and the two sides, with no tunnelling, diffusion or count of equivalent paths. Where two fragments meet, a constant is per site, and is to be multiplied by both coverages. The adsorbate's atoms vibrate harmonically on a rigid slab, with imaginary modes and those under 50 cm⁻¹ raised to that, which understates the entropy of what is loosely bound.", "°C": [200, 300, 400], "forward": {"rev-vdW-DF2_zero_point_change_to_the_top_eV": -0.03, "rev-vdW-DF2_prefactor_over_the_top_at_300_°C_per_s": "5.3e+11", "log10_rate_constant_per_s": {"rev-vdW-DF2": [-1.9, 0.5, 2.2], "r²SCAN+rVV10": [-2.7, -0.1, 1.6], "optB88-vdW": [-3.1, -0.5, 1.3], "RPBE": [-3.6, -0.9, 1.0], "range": [1.7, 1.4, 1.2], "range_without_RPBE": [1.2, 1.0, 0.9]}}, "backward": {"rev-vdW-DF2_zero_point_change_to_the_top_eV": 0.0, "rev-vdW-DF2_prefactor_over_the_top_at_300_°C_per_s": "3.2e+12", "log10_rate_constant_per_s": {"rev-vdW-DF2": [-2.1, 0.4, 2.2], "r²SCAN+rVV10": [-3.9, -1.0, 1.0], "optB88-vdW": [-2.5, 0.1, 1.9], "RPBE": [-2.6, 0.0, 1.9], "range": [1.8, 1.4, 1.2], "range_without_RPBE": [1.8, 1.4, 1.2]}}}, "in_rev-vdW-DF2": {"apart": {"SiH2CH3*": "Si to 1 Si", "CH3*": "C to 1 Si", "SiH2*": "Si to 1 Ni and 2 Si"}, "along_the_path": {"before": {"eV_against_the_top_on_the_structures_mesh": -0.72, "parting_C1–Si5_Å": 1.9, "bonded": "Si to 1 Ni and 2 Si"}, "top": {"eV_against_the_top_on_the_structures_mesh": 0.0, "parting_C1–Si5_Å": 2.16, "bonded": "C to 1 Si; Si to 1 Ni and 2 Si"}, "after": {"eV_against_the_top_on_the_structures_mesh": -1.32, "parting_C1–Si5_Å": 3.52, "bonded": "C to 1 Si; Si to 1 Ni and 2 Si"}}, "at_the_top": {"bonds_to_the_slab_Å": {"C1–Si(s)": [2.27], "Si5–Ni(s)": [2.3], "Si5–Si(s)": [2.5, 2.63]}, "own_bonds_Å": {"C1–H2": 1.1, "C1–H3": 1.1, "C1–H4": 1.1, "C1–Si5": 2.16, "Si5–H6": 1.49, "Si5–H7": 1.5}, "bader_charge_e": -0.01, "bader_charges_e": {"C1": -0.65, "H2": 0.05, "H3": 0.04, "H4": 0.05, "Si5": 1.76, "H6": -0.63, "H7": -0.63}, "work_function_eV": {"clean": 4.74, "with_it": 4.35}, "d_band_centre_of_the_bonded_atoms_when_clean_eV": -2.67, "largest_move_of_a_slab_atom_Å": 0.12, "wavenumbers_cm-1": "272i 102 125 161 208 297 353 443 612 663 724 783 832 1187 1361 1385 2081 2143 2910 2970 3037", "structure_Å": "C1 0.00 0.00 2.27; H2 0.84 -0.71 2.17; H3 0.39 1.03 2.31; H4 -0.45 -0.27 3.24; Si5 -2.06 0.02 1.59; H6 -2.48 0.99 2.64; H7 -2.29 -1.41 1.99; Si(s) -0.14 -0.39 0.03; Ni(s) -2.11 0.67 -0.61; Si(s) -4.16 -0.41 0.07"}}, "run_times": ["a search for a fragment's poses with the learned potential PET-MAD (115 atoms): 295 s on 16 vCPUs (AMD EPYC).", "a search for a step's saddles with the learned potential PET-MAD (115 atoms): 1,396 s on 16 vCPUs (AMD EPYC).", "rev-vdW-DF2 search for a saddle and its ends in our DFT code, with the learned potential PET-MAD choosing the steps (115 atoms): 772 s on 16 vCPUs (Intel Xeon).", "rev-vdW-DF2 relaxation of a slab in our DFT code (108 atoms): 33 s on 16 vCPUs (AMD EPYC).", "rev-vdW-DF2 single point on a slab in our DFT code, with a search for lower electronic states, 3 runs (108 to 115 atoms): 26 to 417 s each on 16 vCPUs (AMD EPYC).", "r²SCAN+rVV10 single point on a slab in our DFT code, with a search for lower electronic states, 2 runs (108 to 115 atoms): 128 to 151 s each on 16 vCPUs (AMD EPYC).", "optB88-vdW single point on a slab in our DFT code, with a search for lower electronic states, 2 runs (108 to 115 atoms): 47 to 75 s each on 16 vCPUs (AMD EPYC).", "RPBE single point on a slab in our DFT code, with a search for lower electronic states, 2 runs (108 to 115 atoms): 36 to 45 s each on 16 vCPUs (AMD EPYC).", "searches for saddles and their ends with a learned potential, and not DFT (115 atoms): 21 s on one shared H100.", "rev-vdW-DF2 force constants of an adsorbate by finite differences in our DFT code, 2 runs (115 atoms): 232 to 548 s each on 16 vCPUs (AMD EPYC)."]}